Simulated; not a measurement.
{"film": "amorphous In–Zn oxide (In:Zn = 1:1)", "defect": "one added H", "method": "Plane-wave PAW DFT in VASP 6.6.1, with the potentials In_d, Ga_d_GW, Zn, O and H, at 450 eV, in a periodic amorphous cell of about 72 metal atoms, made self-consistent at the one k-point (¼, ¼, ¼). Each run begins with a rough one in PBEsol, which in a charged cell gives a BRMIX warning, as it starts from neutral atoms. Every run is a single point at a structure that r²SCAN relaxed in our DFT code, in a cell that a learned potential had quenched. A defect's structure is a minimum from a search about one site. It needn't be the lowest there, nor its charge the stable one. The cell has one defect for about 100 O, and a uniform background cancels any charge. Its O are matched to the perfect film's by the least movement, which also names any vacant site, and a distance from the defect is from the nearest of that site and its H. r²SCAN and LAK are meta-GGAs, and HSE06 is a screened hybrid. A shift is a core electron's binding energy, as XPS sees it, less its element's mean in the perfect cell. An initial-state shift has no hole, and is that of the depth of r²SCAN's 1s level, for the metals too. A shift with the hole comes from the cost in total energy of taking an electron from one atom's O 1s, In 3d, Ga 2p or Zn 2p shell and out of the cell, while the valence electrons relax, without spin, and the atoms and the other core electrons are held. That cost less the 1s level's depth is set against its mean over eight O, or two atoms of that metal, drawn at random from the perfect cell, and the difference is added to the initial-state shift. A defect's cell is aligned with the perfect one on the levels of the half of the atoms that lie furthest from the defect. The atoms described are any hydroxyl's O, the nearest metal to any H on metal and, where electrons are trapped, the nearby metal or pair of metals whose spheres gain most s electrons in r²SCAN. Beside an H, those must also match the metals that hold the electrons in our DFT code. If that leaves no O or no metal, the most changed one is added, which is that within 4 Å whose 1s level the defect moves most, up or down. In, Ga and Zn count as bonded to O within 2.65, 2.35 and 2.5 Å, and to H within 2.45, 2.2 and 2.25, and H to O within 1.3.", "film's_making": "The film is modelled by 7 cubic, periodic and stoichiometric cells of 162 atoms, with no surface and no hydrogen of their own. A learned potential cooled each from a melt, at 10 K/ps from 1,900 to 700 K, at no pressure. 5 more of this film's cells were dropped for beginning to crystallise. r²SCAN relaxed the cells to zero pressure, though a cube keeps a shear stress of about 1 GPa, and aged them: it put a vacancy (neutral, and +2) or a proton at each O, or a hydride beside each metal atom, relaxed, undid that and relaxed again, and kept any form that was over 0.04 eV lower with no O–O or metal–metal bond. A wider search can still find lower ones. A sputtered or ALD film isn't made so, and its structure may differ.", "known_errors": "An initial-state shift can have the wrong sign beside a defect: in our first 450 or so defects, r²SCAN's hole added 0.4 to 1.0 eV at a hydroxyl, and took 0.3 to 1.0 eV from a metal with trapped electrons, 0.2 ± 0.1 from a hydride's metal and 0.1 ± 0.2 from an O beside a vacancy. Beside a charged defect that was alone, with no free carriers, the shifts would be roughly 0.2 eV higher for each positive charge and lower for each negative one, which can be 100% of them, and that isn't added. The few drawn atoms leave the zero of the shifts with a hole unsure by about 0.04 eV, or 8% of a shift of 0.5 eV. In five defects' cells, a cutoff of 600 eV or four k-points moved r²SCAN's shifts by at most 0.01 eV, or 2% of their mean size. Between gases, such shifts were within about 5% of those of PySCF with all electrons, though each metal had only two or three gases. No larger cell was tried, and no second code has repeated a film.", "lab_check": "Against hydroxyls' measured O 1s shifts in eight crystalline hydroxides and oxyhydroxides, r²SCAN's were 14% (0.16 eV) off on average, mostly too small, which passes our bar of 25%. LAK's and HSE06's were 12% off. In amorphous InGaZnO₄, ZnGa₂O₄ and ZnAl₂O₄, seven separations of O 1s from a metal's line, less the same in that metal's own oxide, were 92% (0.23 eV) off in r²SCAN, which misses that bar, though the sources themselves scatter by 0.1 to 0.3 eV. The shifts of metal–metal bonds in GaSe and InSe had the right sign and were 33% too small, but are too few for a test. No shift at a vacancy or a hydride was checked.", "series": "XPS shifts: added H atoms in amorphous In–Zn oxide (In:Zn = 1:1)", "cell": {"name": "cell 3, site 153", "atoms_with_no_defect": "In36 Zn36 O90", "side_Å": 12.68, "film's_density_g/cm³": 6.32}, "charge": "−1", "hydrogen_is": "H on metal", "atoms_within_4_Å_of_the_defect_or_described_below,_by_their_numbers_in_this_cell,_xyz_in_Å": "H 162: 0.00 0.00 0.00; Zn 51: 1.00 1.12 -0.75; In 8: -0.85 -1.49 0.54; O 132: -1.06 1.75 -1.32; O 158: 1.14 -2.24 0.04; O 153: 0.81 -0.14 2.43; O 122: 0.81 2.45 0.69; Zn 54: 1.07 -1.58 -1.90; O 104: -0.79 -0.99 -2.42; O 159: -2.67 -0.55 0.23; Zn 63: -1.14 2.49 0.50; Zn 47: -2.36 0.18 -1.55; O 125: 2.89 0.44 0.09; In 10: 2.37 -1.12 1.37; O 142: 1.82 0.22 -2.32; O 81: -1.77 1.40 2.37; Zn 68: 1.20 1.76 2.64; O 110: -1.31 -2.23 2.49; In 12: -0.92 -0.22 3.57; O 148: -1.75 -3.34 -0.23", "about_this_form": ["This form came from a search for H on metal, which usually isn't the lowest at this charge: in r²SCAN a hydroxyl beside a metal–metal bond is often lower."], "atoms": [{"line": "O 1s of atom 153", "is": "the most changed O within 4 Å", "neighbours_(and_how_many_O_each_metal_has)": "Zn at 1.96 Å (4 O), In at 2.07 Å (5 O), In at 2.12 Å (5 O)", "from_the_defect_Å": 2.57, "in_the_perfect_film": "Zn at 2.05 Å (4 O), In at 2.12 Å (5 O), In at 2.17 Å (5 O), In at 2.42 Å (5 O)", "moved_from_there_Å": 0.37, "initial-state_shift_in_r²SCAN_eV": -0.15, "of_which_the_change_from_the_perfect_film_eV": -0.59, "shift_with_the_hole_eV": {"r²SCAN": -0.2, "LAK": -0.18, "HSE06": -0.18}}, {"line": "Zn 2p of atom 51", "is": "the nearest metal to an H on metal", "neighbours": "O at 1.97, 1.99, 2.17 and 2.24 Å; H at 1.68 Å; nearest metal Zn at 2.83 Å", "from_the_defect_Å": 1.68, "in_the_perfect_film": "O at 1.95, 1.95, 2.10 and 2.16 Å; nearest metal Zn at 2.88 Å", "moved_from_there_Å": 0.19, "initial-state_shift_in_r²SCAN_eV": 0.44, "of_which_the_change_from_the_perfect_film_eV": -0.41, "shift_with_the_hole_eV": {"r²SCAN": 0.12, "LAK": 0.08, "HSE06": 0.14}}], "other_atoms_within_4_Å": {"columns": "the atom (and its neighbours), its distance from the defect in Å, its initial-state shift in r²SCAN, and the change in that from the perfect film, in eV", "rows": ["In 8 (4 O and 1 H, was 5 O) 1.79 0.27 -0.29", "O 132 (InZn3) 2.44 -0.02 -0.20", "O 158 (In3Zn) 2.51 0.38 -0.44", "O 122 (InZn3) 2.67 -0.05 -0.17", "Zn 54 (4 O) 2.70 0.71 -0.03", "O 104 (In2Zn2) 2.73 -0.09 -0.10", "O 159 (In2Zn) 2.74 -0.46 -0.38", "Zn 63 (4 O) 2.78 0.44 -0.10", "Zn 47 (5 O) 2.83 -0.11 -0.01", "O 125 (In2Zn2) 2.92 -0.05 -0.15", "In 10 (5 O) 2.96 0.15 -0.20", "O 142 (InZn3) 2.96 0.25 -0.14", "O 81 (In3Zn) 3.27 0.38 0.07", "Zn 68 (4 O) 3.40 -0.03 -0.26", "O 110 (In4) 3.59 0.73 0.00", "In 12 (5 O) 3.69 0.36 -0.15", "O 148 (In3Zn, was In4Zn) 3.78 0.24 -0.08"]}, "initial-state_shifts_in_r²SCAN_of_the_cell's_90_O": {"mean_change_from_the_perfect_film_of_the_11_within_4_Å_eV": -0.2, "greatest_eV": {"here": 0.73, "at_the_same_sites_in_the_perfect_film": 0.83}, "number_over_+0.8_eV": {"here": 0, "at_the_same_sites_in_the_perfect_film": 1}}, "rough_addition_to_the_shifts_beside_the_defect_if_it_were_alone,_with_no_background_or_free_carriers,_as_a_point_charge_in_the_film's_calculated_static_permittivity_eV": -0.18, "mean_seconds_for_one_hole_on_16_vCPUs,_with_the_last_two_starting_from_r²SCAN's_orbitals": {"the start in PBEsol": 200, "r²SCAN": 485, "LAK": 509, "HSE06": 2029}, "run_times": ["r²SCAN ground state, with core levels and field gradients, in VASP, 2 runs (162 to 163 atoms): 601 to 647 s each on 16 vCPUs (AMD EPYC, Intel Xeon).", "single points with a core hole in r²SCAN, then LAK, then HSE06, in VASP, 2 runs (163 atoms): 3,183 to 3,266 s each on 16 vCPUs (AMD EPYC).", "LAK ground state, with core levels and field gradients, in VASP (163 atoms): 561 s on 16 vCPUs (Intel Xeon).", "HSE06 ground state, with core levels and field gradients, in VASP (163 atoms): 2,690 s on 16 vCPUs (AMD EPYC)."]}